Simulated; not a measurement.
{"step": "cyclo[CCHCH(O)CHCH]* → CHCCHCHCHO*", "face": "Pt(111)", "about": "Part of a network of reactions for the thermal atomic layer deposition of Pt on itself. The slab was cut from the crystal at rev-vdW-DF2's lattice (a = 3.954 Å), and is 6.8 Å thick, with its lowest 50% of atoms held. In rev-vdW-DF2's tests of this slab with Cl, CO and an adatom, a finer k-mesh than the energies' moved an energy of adsorption by up to 0.02 eV (1.5%), a wider cell (where the site was the same) by 0.03 eV (1.7%), and more held layers by 0.04 eV (2.7%), where the percentages are of those energies' mean size.", "method": "Plane-wave PAW DFT in our DFT code. rev-vdW-DF2 made the structures and vibrations, from starts that learned potentials proposed, and r²SCAN+rVV10, optB88-vdW and RPBE are single points on those structures. optB88-vdW is close kin to rev-vdW-DF2, so their agreement shows little, and RPBE has no dispersion, so it binds large fragments too weakly. A star marks what is adsorbed. Each fragment is alone in its cell on a clean face, where a film that grows is crowded and rough. Energies are electronic, with no zero-point energy unless they say so. The slab is Pt76, with its lowest 38 atoms held, in a cell of 1.29 nm² by 25 Å, with a dipole correction. Its k-mesh is 2×2 shifted for structures and 3×3 shifted for energies, which are extrapolated from a Gaussian smearing of 0.2 eV. Each energy had a search for lower electronic states. rev-vdW-DF2's also tested for a magnet, and the other methods have spin only where it found one. Wavenumbers are with the slab held still, so by the reduced mass the stretch of a bond to one of its atoms is too low, by up to about half where that atom is much the lighter. Reactants and products are each at their lowest found, and apart, from runs that aren't among those timed here. Atoms count as bonded within 1.22 times the sum of their covalent radii plus 0.1 Å, and hollows of different stacking aren't told apart.", "search": "The learned potential PET-MAD began 18 scans and 40 guesses with the bonds half made, and refined the lowest, which it also tried at 24 other places. Another learned potential climbed from 32 copies of the lowest tops. DFT tried 2 of the lowest paths, and a lower one may exist. Moves between sites and conformers are taken to be faster than the step. One calculator jumped between all these structures, which is the likely cause of any warning on its trajectory's energy.", "known_errors": ["Against 15 barriers of small molecules on Ru, Rh, Ir and NiAl, derived from measurements (three are those of functionals that match molecular beams, one of them RPBE), the mean absolute error was 0.41 eV (46% of the mean size) in rev-vdW-DF2, 0.50 (55%) in r²SCAN+rVV10, 0.35 (39%) in optB88-vdW and 0.16 (18%) in RPBE. On average rev-vdW-DF2 put the 7 from the gas 0.56 eV (77%) too low, the 5 splittings on the surface 0.29 eV (31%) too low and the 3 recombinations 0.28 eV (22%) too high. In rev-vdW-DF2, 29 differences between them of over 0.2 eV (0.87 on average) were 58% off, and 86% had the right sign. So rev-vdW-DF2 missed our pass mark (0.2 eV and 25%, with differences under 50% off and 85% right in sign). RPBE met it. Trends between faces are barely tested. No measured case had a halogen, a precursor or a large ligand, or was on Mo or a silicide.", "A random 162 steps were searched again on PET-MAD alone, about three times as hard and from another seed. In rev-vdW-DF2 its top was over 0.1 eV lower (about 14% of a typical barrier) in 24, and that much higher in 11. Only 10 of the lower ones were converged saddles that lead to the products, and those were at most 0.5 eV lower.", "As a test of the program alone, VASP made r²SCAN+rVV10 single points on the same structures for 1099 steps of smaller fragments without spin. Its barriers differed from our DFT code's by a mean 0.004 eV (0.6% of their mean size), and by at most 0.03."], "outcome": "The top is a saddle that was converged on DFT's forces, with a negative curvature along its mode. DFT relaxations from its two sides gave the structures before and after it. Those could stop at 0.05 eV/Å, so either may be a shelf and no true minimum.", "top_above_the_reactants_eV": {"rev-vdW-DF2": 0.82, "r²SCAN+rVV10": 0.9, "optB88-vdW": 0.77, "RPBE": 0.79, "range": "0.13 eV, 16% of their mean size (0.13 eV without RPBE)"}, "reaction_energy_eV": {"rev-vdW-DF2": -0.53, "r²SCAN+rVV10": -0.57, "optB88-vdW": -0.55, "RPBE": -0.55, "range": "0.04 eV, 7% of their mean size (0.04 eV without RPBE)", "signs": "agree"}, "rates": {"about": "By transition-state theory, at kT/h over the highest in free energy of the top and the two sides, with no tunnelling, diffusion or count of equivalent paths. Where two fragments meet, a constant is per site, and is to be multiplied by both coverages. The adsorbate's atoms vibrate harmonically on a rigid slab, with imaginary modes and those under 50 cm⁻¹ raised to that, which understates the entropy of what is loosely bound.", "°C": [200, 300, 400], "forward": {"rev-vdW-DF2_zero_point_change_to_the_top_eV": -0.1, "rev-vdW-DF2_prefactor_over_the_top_at_300_°C_per_s": "2.9e+13", "log10_rate_constant_per_s": {"rev-vdW-DF2": [5.7, 7.2, 8.2], "r²SCAN+rVV10": [4.8, 6.4, 7.6], "optB88-vdW": [6.2, 7.5, 8.5], "RPBE": [6.0, 7.4, 8.4], "range": [1.4, 1.1, 0.9], "range_without_RPBE": [1.4, 1.1, 0.9]}}, "backward": {"rev-vdW-DF2_zero_point_change_to_the_top_eV": -0.02, "rev-vdW-DF2_prefactor_over_the_top_at_300_°C_per_s": "5.1e+12", "log10_rate_constant_per_s": {"rev-vdW-DF2": [-1.5, 1.0, 2.8], "r²SCAN+rVV10": [-2.8, -0.1, 1.9], "optB88-vdW": [-1.2, 1.3, 3.0], "RPBE": [-1.3, 1.2, 2.9], "range": [1.6, 1.4, 1.1], "range_without_RPBE": [1.6, 1.4, 1.1]}}}, "in_rev-vdW-DF2": {"apart": {"cyclo[CCHCH(O)CHCH]*": "O to 1 Pt; C to 1 Pt (×3); C to 2 Pt", "CHCCHCHCHO*": "C to 2 Pt (×2); C to 1 Pt (×2); O to 1 Pt"}, "along_the_path": {"before": {"eV_against_the_top_on_the_structures_mesh": -0.8, "parting_C2–C4_Å": 1.57, "bonded": "O to 1 Pt; C to 1 Pt (×3); C to 2 Pt"}, "top": {"eV_against_the_top_on_the_structures_mesh": 0.0, "parting_C2–C4_Å": 2.31, "bonded": "O to 1 Pt; C to 1 Pt (×4)"}, "after": {"eV_against_the_top_on_the_structures_mesh": -0.85, "parting_C2–C4_Å": 4.01, "bonded": "O to 1 Pt; C to 2 Pt (×2); C to 1 Pt (×2)"}}, "at_the_top": {"bonds_to_the_slab_Å": {"O1–Pt(s)": [2.11], "C4–Pt(s)": [1.99], "C6–Pt(s)": [2.0], "C7–Pt(s)": [2.17], "C9–Pt(s)": [2.16]}, "own_bonds_Å": {"O1–C2": 1.27, "C4–C6": 1.39, "C6–C7": 1.45, "C2–C9": 1.5, "C7–C9": 1.43}, "bader_charge_e": -0.19, "bader_charges_e": {"O1": -1.01, "C2": 0.81, "C4": -0.15, "C6": -0.1, "C7": -0.04, "C9": -0.05}, "work_function_eV": {"clean": 5.95, "with_it": 4.93}, "d_band_centre_of_the_bonded_atoms_when_clean_eV": -2.18, "largest_move_of_a_slab_atom_Å": 0.32, "wavenumbers_cm-1": "321i 121 158 177 268 294 353 378 456 471 539 611 628 715 793 845 885 936 948 991 1056 1256 1295 1319 1341 1419 2912 3016 3061 3065", "structure_Å": "O1 0.00 0.00 2.13; C2 -0.02 -1.13 2.69; H3 -0.39 -1.13 3.74; C4 -1.89 -2.22 1.91; H5 -2.52 -1.95 2.76; C6 -1.19 -3.41 1.72; C7 0.18 -3.55 2.17; H8 0.64 -4.52 2.39; C9 0.85 -2.30 2.33; H10 1.87 -2.26 2.71; Pt(s) 0.26 0.10 0.03; Pt(s) -2.17 -1.52 0.07; Pt(s) -1.76 -4.49 0.14; Pt(s) 0.73 -2.77 0.22"}}, "run_times": ["a search for a fragment's poses with the learned potential PET-MAD (86 atoms): 506 s on 16 vCPUs (AMD EPYC).", "a search for a step's saddles with the learned potential PET-MAD (86 atoms): 822 s on 16 vCPUs (Intel Xeon).", "rev-vdW-DF2 search for a saddle and its ends in our DFT code, with the learned potential PET-MAD choosing the steps (86 atoms): 2,391 s on 16 vCPUs (Intel Xeon).", "rev-vdW-DF2 relaxation of a slab in our DFT code (76 atoms): 85 s on 16 vCPUs (Intel Xeon).", "rev-vdW-DF2 single point on a slab in our DFT code, with a search for lower electronic states, 3 runs (76 to 86 atoms): 26 to 516 s each on 16 vCPUs (AMD EPYC).", "r²SCAN+rVV10 single point on a slab in our DFT code, with a search for lower electronic states, 2 runs (76 to 86 atoms): 201 to 801 s each on 16 vCPUs (AMD EPYC, Intel Xeon).", "optB88-vdW single point on a slab in our DFT code, with a search for lower electronic states, 2 runs (76 to 86 atoms): 106 to 405 s each on 16 vCPUs (AMD EPYC, Intel Xeon).", "RPBE single point on a slab in our DFT code, with a search for lower electronic states, 2 runs (76 to 86 atoms): 88 to 98 s each on 16 vCPUs (AMD EPYC, Intel Xeon).", "searches for saddles and their ends with a learned potential, and not DFT (86 atoms): 15 s on one shared H100.", "rev-vdW-DF2 force constants of an adsorbate by finite differences in our DFT code, 2 runs (86 atoms): 705 to 789 s each on 16 vCPUs (AMD EPYC)."]}